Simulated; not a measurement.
{"formula": "Mg4TeSe3", "space_group": "R3m", "property": "self-trapping of a carrier as a small polaron", "of": {"carrier": "electron"}, "method": {"name": "r²SCAN+rVV10 supercell at one k-point, searched from several distortions in PBEsol, with the carrier's self-interaction avoided by taking its energy from an orbital of the distorted, neutral cell and its forces from a run with a twentieth of it", "program": "VASP 6.6.1, with our DFT code for the permittivities", "known_error": "In 34 cases in oxides and halides, of which only three were free holes, it agreed with measurement on whether a carrier traps itself."}, "notes": ["A starting distortion around a single atom was calculated for Mg, and for no other element. A lower state may have been missed, since the starting structures covered three of the four sites of Mg.", "Only a few of the crystal's bonds and sites were distorted, so a trap elsewhere isn't ruled out.", "The values leave out spin–orbit coupling.", "The remaining notes are on the crystal's structure and ground state.", "The gap in r²SCAN+rVV10 is typically 20 to 30% too narrow, by our tests.", "With spin–orbit coupling a gap in r²SCAN+rVV10 is usually too narrow, so it needn't be nearer the real one than the gap without."], "structure": {"cell": {"a": 4.278, "c": 42.023}, "sites": [["Mg", "3a", 0, 0, 0], ["Mg", "3a", 0, 0, 0.2403], ["Mg", "3a", 0, 0, 0.4936], ["Mg", "3a", 0, 0, 0.7467], ["Te", "3a", 0, 0, 0.3065], ["Se", "3a", 0, 0, 0.0611], ["Se", "3a", 0, 0, 0.5547], ["Se", "3a", 0, 0, 0.8078]], "relaxed_in": "r²SCAN+rVV10", "starting_structure": "a calculated one, made by putting other elements into a structure from the Materials Project or the Crystallography Open Database and relaxing it with the learned potential PET-OMat"}, "values": {"trapping_energy_eV": 0.0}, "ground_state": {"method": "r²SCAN+rVV10", "program": "our DFT code", "energy_above_hull_meV_per_atom": 37, "magnetic_order": "none"}, "notes_on_the_results": {"notes": ["The supercell has 56 atoms, and its images lie 11.3 Å apart. In that cell, at one mean-value k-point, away from Γ, VASP relaxed four starting distortions with PBEsol, in which none bound the electron, and then the likeliest of them with r²SCAN+rVV10. In r²SCAN+rVV10, at that k-point, the undistorted cell's lowest empty orbital is 63% on Se, 29% on Mg and 8% on Te, counting only what lies within spheres about the atoms, which would miss much of it if it is s-like.", "No self-trapped electron was found. From the likeliest starting structure it spread too far to count as localised in both functionals, even when the forces that it exerts on the atoms were artificially increased. So the trapping energy is given as 0. A large polaron, wider than the cell, isn't ruled out."]}, "run_times": {"this_property": ["Our DFT code, r²SCAN single point, 2 runs (8 atoms): 5 s (49 k-points) and 6 s (196 k-points) on 4 vCPUs (AMD EPYC 9R45).", "Our DFT code, r²SCAN single point with band energies, 2 runs (8 atoms, 49 k-points): 6 s (bands at 8 k-points) and 15 s (bands at 41 k-points) on 4 vCPUs.", "Our DFT code, r²SCAN DFPT Γ-point phonons, permittivity and Born charges with their ground state (8 atoms, 100 k-points, further k-points of its own for the field's response): 5 s on one H100 GPU."]}}